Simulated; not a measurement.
{"formula": "Ba2Nb2O7", "space_group": "Cmc2_1", "property": "surface energy and band edges", "of": {"face": "(1 3 0)", "termination": "O, with O at 0.09 Å and Ba at 0.31 Å beneath it as cut"}, "method": {"name": "r²SCAN on a slab, with HSE06 for the band edges that are marked so", "program": "dft", "known_error": "In our tests on ten faces, ionisation energies were on average 0.4 eV off in HSE06 and 0.8 in r²SCAN, and up to 1.1 and 1.7 too low (MgO), and seven faces' affinities 0.3 and 0.4 eV off on average, and up to 0.9 and 1.2; the surface energy is untested."}, "notes": ["The band edges are the crystal's own, and leave out the face's states in the gap.", "The cut parts a slightly buckled plane of atoms, and a face that ends in the whole plane can have very different values.", "The cut breaks 17.8 Ba–O (2.58 to 3.32 Å) and 6.7 Nb–O (2.03 to 2.55 Å) bonds per nm², for the two new faces together.", "The slab is bare and stoichiometric. A learned potential (PET-OMat) chose its cut and starting positions, from which r²SCAN relaxed it, with its middle held. A reconstruction may have been missed.", "The remaining notes are on the crystal's structure and ground state.", "In a wide-gap oxide of Ti, V, Nb, Ta, Mo or W, the gap in r²SCAN is typically 0 to 15% below the measured edge of absorption, by our tests."], "caution": "Some of these results are doubtful; see the notes after them.", "structure": {"cell": {"a": 4.018, "b": 27.277, "c": 6.019}, "sites": [["Ba", "4a", 0, 0.0514, 0], ["Ba", "4a", 0, 0.2008, 0.4276], ["Nb", "4a", 0, 0.3364, 0.451], ["Nb", "4a", 0, 0.4389, 0.9934], ["O", "4a", 0, 0.0531, 0.5242], ["O", "4a", 0, 0.1527, 0.9833], ["O", "4a", 0, 0.2873, 0.6632], ["O", "4a", 0, 0.2968, 0.2116], ["O", "4a", 0, 0.3906, 0.7828], ["O", "4a", 0, 0.403, 0.2788], ["O", "4a", 0, 0.4941, 0.7899]], "relaxed_in": "r²SCAN", "starting_structure": "a guess, made by putting other elements into another crystal's structure, and relaxing or resizing it with learned potentials", "slab": {"atoms": 110, "thickness_A": 18.4, "surface_cell": {"a": 6.02, "b": 14.91, "gamma": 90.0}}}, "values": {"surface_energy_J_per_m2": 0.89, "ionisation_energy_eV": 5.81, "electron_affinity_eV": 2.54, "ionisation_energy_hse06_eV": 6.55, "electron_affinity_hse06_eV": 2.29, "gap_at_face_eV": 2.79, "filled_surface_states_above_valence_top_eV": 0.48, "tensile_surface_stress_averaged_over_directions_N_per_m": 0.4, "outer_atoms_move_out_from_slab_middle_A": {"O": 0.38}}, "ground_state": {"method": "r²SCAN", "program": "dft", "energy_above_hull_meV_per_atom": 10, "magnetic_order": "none"}, "notes_on_the_results": {"notes": ["Relaxing moves O atoms by up to 1.0 Å, so the values are of a face that has rearranged, and may no longer end as it was cut.", "The surface energy isn't converged with thickness: a thinner slab gives 0.97 J/m²."]}, "run_times": {"this_property": ["The learned potential PET-OMat, first guess at the structure, which DFT may not use (22 atoms): 11 s on 4 vCPUs (AMD EPYC).", "The learned potential PET-OMat, screening and relaxations of candidate slabs, 5 runs: from 9 s (at most 128 atoms) to 6.2 min (at most 128 atoms, 12 faces) on 16 vCPUs, summing to 15 min.", "r²SCAN relaxation in a fixed cell, 6 runs (cell with vacuum): from 15 s (22 atoms, 12 k-points, 10 steps) to 3.0 min (198 atoms, 3 k-points, 10 steps) on 16 vCPUs (AMD EPYC), summing to 7.0 min.", "r²SCAN single point, 6 runs: from 12 s (22 atoms, 6 k-points, cell with vacuum) to 47 s (66 atoms, 2 k-points, cell with vacuum) on 4 vCPUs (AMD EPYC), summing to 2.6 min.", "r²SCAN single point, 6 runs (cell with vacuum): from 19 s (44 atoms, 20 k-points) to 1.7 min (198 atoms, 4 k-points) on 16 vCPUs (AMD EPYC), summing to 5.4 min.", "r²SCAN single point with band energies, 3 runs (cell with vacuum): from 39 s (44 atoms, 20 k-points, bands at 26 k-points) to 6.0 min (198 atoms, 4 k-points, bands at 10 k-points) on 16 vCPUs (AMD EPYC), summing to 9.3 min.", "r²SCAN single point with band energies, 2 runs (22 atoms, 36 k-points, bands at 1 k-point): 15 to 16 s each on 4 vCPUs (AMD EPYC).", "HSE06 single point, 4 runs: from 17 s (22 atoms, 6 k-points, cell with vacuum) to 3.3 min (132 atoms, 2 k-points, cell with vacuum) on 16 vCPUs (AMD EPYC), summing to 4.8 min.", "Together these used 11 vCPU-hours.", "These runs were for 3 cuts of its faces together."]}}